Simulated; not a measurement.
{"formula": "Ba3OS2", "space_group": "P-3m1", "property": "infrared spectrum", "method": {"name": "r²SCAN+rVV10, from the harmonic vibrations at Γ and the Born charges, with the response to a field in r²SCAN", "program": "dft", "known_error": "In our tests of r²SCAN on 200 measured infrared and Raman lines of 41 crystals, half of the frequencies were within 1.6% and nine in ten within 7%, soft ones worst, but no intensity was compared with a measurement."}, "notes": ["By symmetry, the optical modes are 2A1g + 2Eg, seen in Raman spectra alone; and 3A2u + 3Eu, seen in infrared spectra alone.", "Only a few kinds of bond are examined in naming a mode's motion, so it may also stretch others.", "The lines are at their harmonic, transverse frequencies. Stability away from Γ wasn't calculated. Intensities are areas, averaged over directions and for a mole of the formula as it's written. A relative one has the largest as 100, and is null where symmetry forbids the line. Brackets give the direction of the field that is absorbed. Only the main shares of the kinetic energy are given.", "The remaining notes are on the crystal's structure and ground state.", "The gap in r²SCAN+rVV10 is typically 20 to 30% too narrow, by our tests."], "values": {"infrared_active_lines": 6, "strongest_line_cm-1": 111, "its_intensity_km_per_mol": 1664, "total_intensity_km_per_mol": 3083, "highest_polar_longitudinal_frequency_cm-1": 331, "lines": [{"frequency_cm-1": 57, "symmetry": "Eg", "relative_intensity": null, "raman_active": true, "kinetic_energy": "Ba 97%"}, {"frequency_cm-1": 67, "symmetry": "Eu (⊥ c)", "relative_intensity": 7, "raman_active": false, "kinetic_energy": "Ba 96%"}, {"frequency_cm-1": 111, "symmetry": "Eu (⊥ c)", "relative_intensity": 100, "raman_active": false, "kinetic_energy": "O 80%", "motion": "stretches Ba–O"}, {"frequency_cm-1": 114, "symmetry": "A1g", "relative_intensity": null, "raman_active": true, "kinetic_energy": "Ba 91%"}, {"frequency_cm-1": 124, "symmetry": "A2u (∥ c)", "relative_intensity": 0, "raman_active": false, "kinetic_energy": "Ba 94%"}, {"frequency_cm-1": 159, "symmetry": "A2u (∥ c)", "relative_intensity": 59, "raman_active": false, "kinetic_energy": "S 59%, O 24%, Ba 16%"}, {"frequency_cm-1": 173, "symmetry": "Eg", "relative_intensity": null, "raman_active": true, "kinetic_energy": "S 97%"}, {"frequency_cm-1": 175, "symmetry": "Eu (⊥ c)", "relative_intensity": 16, "raman_active": false, "kinetic_energy": "S 76%, O 15%"}, {"frequency_cm-1": 266, "symmetry": "A1g", "relative_intensity": null, "raman_active": true, "kinetic_energy": "S 91%"}, {"frequency_cm-1": 303, "symmetry": "A2u (∥ c)", "relative_intensity": 3, "raman_active": false, "kinetic_energy": "O 69%, S 25%", "motion": "stretches Ba–O"}]}, "structure": {"cell": {"a": 4.292, "c": 10.61}, "sites": [["Ba", "1a", 0, 0, 0], ["Ba", "2d", "1/3", "2/3", 0.3632], ["O", "1b", 0, 0, 0.5], ["S", "2d", "1/3", "2/3", 0.8182]], "relaxed_in": "r²SCAN+rVV10", "starting_structure": "a calculated one from the Open Quantum Materials Database"}, "ground_state": {"method": "r²SCAN+rVV10", "program": "dft", "energy_above_hull_meV_per_atom": 77, "magnetic_order": "none"}, "notes_on_the_results": {"notes": ["The Born charges, as means over directions and each element's atoms, are 2.63 for Ba, −2.83 for O and −2.54 for S."]}, "run_times": {"this_property": ["r²SCAN+rVV10 finite-difference Γ-point phonons with their ground state (6 atoms, 144 k-points): 20 s on 16 vCPUs (Intel Xeon).", "r²SCAN DFPT permittivity and Born charges with their ground state (6 atoms, 144 k-points, further k-points of its own for the field's response): 10 s on 16 vCPUs (AMD EPYC).", "Together these used 8.0 vCPU-minutes."]}}